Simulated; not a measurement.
{"formula": "CaMgPtIn", "space_group": "Amm2", "property": "orbital make-up of the electronic states", "method": {"name": "r²SCAN, with Löwdin's projections of the states", "program": "our DFT code", "known_error": "In our tests on 61 crystals, our DFT code and VASP agreed within 0.05 eV on a centre and 1 point on a share nine times in ten, but another choice of orbitals often changes a share by 10 to 60% of itself, and typically moves a centre by 0.1 eV, or by 0.3 for an early metal's d and 0.7 for a metal's p."}, "notes": ["Our DFT code projects the states on free atoms' orbitals, made orthogonal by Löwdin's method, and our own script averages over energy, so counts and shares are approximate.", "A shell's centre is the mean energy of the middle 80% of its filled states, over all its element's atoms, and its marks are the means around their 10% and 90% points. Its count includes its share of the bonds, so a formally empty shell has one too.", "Energies are from the Fermi level, and states are counted down to −12 eV, or −17 for In 5s and In 5p. A shell may have gaps between its marks, so its centre is a mean and needn't be a level. Weight in a distant band can pull a mark far out, and the centre too.", "Densities of states are of both spins, and are converged to about 5%, except beside narrow peaks and in dips. Those at the Fermi level are averaged over about 0.1 eV, so beside a steep edge they take in its tail.", "The rest of the states lies in shells that aren't named, such as most elements' outer s, or in no orbital, as between the atoms. Most metals' empty p shells aren't projected on, so their neighbours' counts and shares take in part of that weight.", "The empty d shell of Ca is projected on for the shares, and not for the counts.", "The d shell of Ca is wide enough to take in part of the neighbours' states, so its weight at the Fermi level can be too high.", "These states are calculated without spin–orbit coupling, which would split In 5p and Pt 5d."], "structure": {"cell": {"a": 8.21, "b": 4.223, "c": 10.366}, "sites": [["Ca", "2a", 0, 0, 0], ["Ca", "2b", 0.5, 0, 0.124], ["Mg", "4c", 0.1945, 0, 0.7166], ["Pt", "2a", 0, 0, 0.283], ["Pt", "2b", 0.5, 0, 0.8371], ["In", "4c", 0.2985, 0, 0.4143]], "relaxed_in": "r²SCAN", "starting_structure": "a calculated one from the Open Quantum Materials Database"}, "values": {"filled_shells": {"Pt 5d": {"electrons_per_atom": 9.3, "centre_eV": -3.26, "lower_mark_eV": -4.1, "upper_mark_eV": -2.3}, "In 5s": {"electrons_per_atom": 1.5, "centre_eV": -5.61, "lower_mark_eV": -7.8, "upper_mark_eV": -1.5}, "In 5p": {"electrons_per_atom": 2.8, "centre_eV": -2.47, "lower_mark_eV": -5.4, "upper_mark_eV": -0.4}}, "states_at_the_fermi_level_per_eV_per_atom": 0.36, "mean_states_per_eV_per_atom_in_ranges_from_the_fermi_level": {"−1.5 to 0 eV": 0.41, "−0.3 to 0 eV": 0.38, "0 to 0.3 eV": 0.38, "0 to 1.5 eV": 0.4}, "shares_at_the_fermi_level_percent": {"In 5p": 36, "Ca 3d": 21, "Pt 5d": 10, "In 5s": 3, "the rest": 31}, "states_at_the_fermi_level_per_eV_per_atom_of_its_element": {"Ca 3d": 0.31, "Pt 5d": 0.14, "In 5s": 0.038, "In 5p": 0.52}}, "ground_state": {"method": "r²SCAN", "program": "our DFT code", "energy_above_hull_meV_per_atom": 13, "magnetic_order": "none"}, "notes_on_the_results": {"notes": ["Within 1.5 eV of the Fermi level the density of states, per eV and atom and averaged over about 0.1 eV, is highest (0.57) at −0.45 eV. It stays above half of that from −1.93 to +1.43 eV, which reaches beyond those 1.5 eV. Within 1.5 eV of the Fermi level it is lowest (0.25) at the upper end of that range.", "The remaining notes are on the crystal's structure and ground state.", "The crystal lies 13 meV per atom above another structure of this formula, one from OQMD in space group Cmc2_1."]}, "run_times": {"this_property": ["Our DFT code, r²SCAN single point with density of states, 2 runs (8 atoms, 405 k-points, 2,312-point k-mesh for the density of states): 44 to 50 s each on 16 vCPUs (AMD EPYC).", "Of these, the runs added for the analysis of the shells (methods run: r²SCAN) used 12 vCPU-minutes.", "Of these, the runs added for the analysis of the Fermi level (methods run: r²SCAN) used 13 vCPU-minutes.", "A calculation may also rest on runs that weren't added for it."]}}